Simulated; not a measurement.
{"formula": "TiVGeC", "space_group": "P-3m1", "property": "relaxed structure and formation energy", "method": {"name": "r²SCAN", "program": "dft", "known_error": "On alloys and other crystals with few anions or none in our tests, it missed measured formation enthalpies by 0.05 eV per atom and volumes by 1.5% on average. Its competing phases and elements may have used any of our builds. Put on one zero, their energies agreed within 0.13 meV per atom in nine of ten, but about one magnetic run in fifty ended in another state."}, "notes": ["A learned potential took the relaxation's first steps, and DFT finished it. No distortion of lower symmetry was looked for, except any that an order of spins or orbitals brings, so the crystal may be unstable against one.", "The hull is built from a list of measured and predicted phases of these elements, in the same method. Most of those were relaxed by a learned potential and then loosely by DFT, which in a few left the potential's cell as it was.", "In our tests the cohesive energies of 22 transition metals missed by 0.4 eV per atom on average, and a compound carries its elements' errors in proportion.", "The states at the Fermi level are averaged over about 0.1 eV.", "A label such as C1 counts that element's sites, in the structure's order.", "The formation energy is relative to ω-Ti (lower in r²SCAN than its usual form), bcc V, diamond Ge and graphite."], "values": {"formation_energy_eV_per_atom": -0.714, "energy_above_hull_meV_per_atom": 3, "cohesive_energy_eV_per_atom": 5.93, "band_gap_eV": 0.0, "states_at_fermi_level_per_eV_per_atom": 0.36, "unenhanced_sommerfeld_coefficient_mJ_per_K2_per_mol_of_atoms": 0.84, "density_g_per_cm3": 6.1, "volume_Å3_per_atom": 12.49, "magnetic_order": "none", "dimensions_of_bonding": 3, "is_polar": false, "nearest_neighbours_Å": {"V–C": 2.04, "Ti–C": 2.11, "V–Ge": 2.62}, "neighbours": {"Ti": "3 C at 2.11 Å, 3 Ge at 2.72 Å and 9 Ti (3 at 2.92 and 6 at 3.04 Å)", "V": "3 C at 2.04 Å, 3 Ge at 2.62 Å and 9 V (3 at 2.73 and 6 at 3.04 Å)", "Ge": "3 V at 2.62 Å, 3 Ti at 2.72 Å and 6 Ge at 3.04 Å", "C1": "6 Ti at 2.11 Å [CTi₆ octahedron]", "C2": "6 V at 2.04 Å [CV₆ octahedron, angles 84 to 96°]"}, "lowest_mixture_of_other_formulas": [{"formula": "Ti3GeC2", "space_group": "P6_3/mmc", "share_of_atoms": 0.5, "formation_energy_eV_per_atom": -0.951, "structure_is_from": "the Materials Project"}, {"formula": "V2GeC", "space_group": "P6_3/mmc", "share_of_atoms": 0.292, "formation_energy_eV_per_atom": -0.536, "structure_is_from": "the Materials Project"}, {"formula": "V10Ge6C", "space_group": "P-31m", "share_of_atoms": 0.177, "formation_energy_eV_per_atom": -0.481, "structure_is_by_analogy": true}, {"formula": "Ge", "share_of_atoms": 0.031}], "energy_above_that_mixture_meV_per_atom": 3}, "structure": {"cell": {"a": 3.042, "c": 12.472}, "sites": [["Ti", "2d", "1/3", "2/3", 0.0935], ["V", "2d", "1/3", "2/3", 0.4162], ["Ge", "2d", "1/3", "2/3", 0.7402], ["C", "1a", 0, 0, 0], ["C", "1b", 0, 0, 0.5]], "relaxed_in": "r²SCAN", "before_relaxation": {"source": "a calculated one, made by putting other elements into a structure from the Materials Project or the Crystallography Open Database and relaxing it with the learned potential PET-OMat", "space_group": "P-3m1", "cell": {"a": 3.054, "c": 12.512}, "sites": [["Ti", "2d", "1/3", "2/3", 0.0932], ["V", "2d", "1/3", "2/3", 0.415], ["Ge", "2d", "1/3", "2/3", 0.74], ["C", "1a", 0, 0, 0], ["C", "1b", 0, 0, 0.5]]}}, "notes_on_the_results": {"notes": ["Through its 3 C, Ti shares edges with 3 Ti, and corners with 9 Ti (Ti–C–Ti 92 to 180°). Through its 3 C, V shares edges with 3 V, and corners with 9 V (V–C–V 96 to 180°). That count leaves out Ge.", "Another structure of this formula, one from OQMD in space group P6_3mc, lies 7 meV per atom above the crystal.", "No lower state came from starting with parallel or opposed spins."]}, "run_times": {"relaxation_and_ground_state": ["The learned potential PET-OMat, first guess at the structure, which DFT may not use (8 atoms): 6 s on 4 vCPUs (AMD EPYC).", "r²SCAN single point, 12 runs: from 5 s (8 atoms, 432 k-points, light settings) to 62 s (16 atoms, 288 k-points, spin-polarised, light settings) on 4 vCPUs, summing to 4.0 min.", "r²SCAN relaxation, 2 runs (8 atoms): 9 s (432 k-points, 5 steps) and 30 s (972 k-points, 4 steps) on 4 vCPUs (Intel Xeon).", "r²SCAN single point with band energies (8 atoms, 676 k-points, bands at 231 k-points): 22 s on 4 vCPUs (Intel Xeon Platinum 8488C).", "Together these used 20 vCPU-minutes."]}}